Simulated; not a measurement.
{"series": "on α-cristobalite SiO₂(101) with 4.9 single silanols per nm²: first GeL₄ binds at O–H and loses L as HL; and in this step Se(SiMe₃)₂ binds to the grafted group, whose L leaves with one SiMe₃", "what_changes": "the ligand L", "about": "These values are gathered from the members' own records, and the series may have further members that aren't given here. A pair of members is compared in the methods that have both. The methods disagree on it if two put it in opposite orders, each by more than any stated margin, and it's otherwise too close to tell if one is within that margin. Signs are counted likewise. A percentage is null where the mean size is within the margin. Agreement between methods doesn't show that they're right.", "quantities": [{"quantity": "the barrier from the lowest earlier minimum on the surface to the saddle, in eV", "methods_and_checks": ["Plane-wave PAW DFT on slabs in VASP 6.6.1, with no zero-point terms. A learned potential proposed the structures, r²SCAN+rVV10 converged them, and any other method is a single point on those. This sort of step hasn't been checked against measurements. Where 17 of our saddles' energies from the gas were set against experiments, mostly for small molecules on silicon and metals, r²SCAN+rVV10 was off by 0.38 eV on average (70% of their mean size), and too low in 16. On the same structures the error was 0.30 eV (55%) in rev-vdW-DF2, 0.28 eV (51%) in RPBE. These checks, and any counts of repeated searches, are from calculations in our DFT code, another code. On our DFT code's structures for 81 cases, VASP's barriers and energies differed from that code's by a mean 0.016 eV in r²SCAN+rVV10 (1.4% of their mean size), by 0.009 eV or less in HSE06-D3(BJ) and RPBE (under 1%), and by 0.031 eV in rev-vdW-DF2 (3%). In the 38 quickest of 64 cases that were repeated whole, r²SCAN+rVV10's values differed by a median 0.013 eV (1%). But three of those searches ended with another path or site, and had values up to fourfold, or 1.5 eV, apart. RPBE has no dispersion term, so can put a state that dispersion binds, as it does a large adsorbed molecule, far too high. The methods' agreement is therefore also counted without it. A value “on a cluster” is a hybrid's on the slab, corrected to the named method on a cluster that is cut from it, and so isn't independent of that hybrid's."], "members": [{"member": "Cl", "r²SCAN+rVV10": 0.87, "HSE06-D3(BJ)": 0.92, "rev-vdW-DF2": 0.75, "RPBE": 1.09, "ωB97M-V on a cluster": 0.96}, {"member": "OEt", "r²SCAN+rVV10": 1.17, "HSE06-D3(BJ)": 1.49, "rev-vdW-DF2": 1.12, "RPBE": 1.74, "ωB97M-V on a cluster": 1.43}, {"member": "OMe", "r²SCAN+rVV10": 0.77, "HSE06-D3(BJ)": 0.95, "rev-vdW-DF2": 0.72, "RPBE": 1.48, "ωB97M-V on a cluster": 0.94}], "agreement": {"margin": 0.03, "all methods but RPBE and ωB97M-V on a cluster": {"on_each_member's_sign": {"agree": 3, "disagree": 0}, "on_each_pair's_order": {"agree": 2, "disagree": 0, "too_close_to_tell": 1}}, "all methods": {"on_each_member's_sign": {"agree": 3, "disagree": 0}, "on_each_pair's_order": {"agree": 2, "disagree": 1}}, "HSE06-D3(BJ) against r²SCAN+rVV10": {"on_each_member's_sign": {"agree": 3, "disagree": 0}, "on_each_pair's_order": {"agree": 2, "disagree": 0, "too_close_to_tell": 1}, "mean_difference": 0.183, "mean_absolute_difference_as_percent_of_the_mean_size": 19.6, "mean_absolute_difference_in_changes_between_members_as_percent_of_their_mean_size": 67.5}, "rev-vdW-DF2 against r²SCAN+rVV10": {"on_each_member's_sign": {"agree": 3, "disagree": 0}, "on_each_pair's_order": {"agree": 2, "disagree": 0, "too_close_to_tell": 1}, "mean_difference": -0.0733, "mean_absolute_difference_as_percent_of_the_mean_size": 7.8, "mean_absolute_difference_in_changes_between_members_as_percent_of_their_mean_size": 17.5}, "RPBE against r²SCAN+rVV10": {"on_each_member's_sign": {"agree": 3, "disagree": 0}, "on_each_pair's_order": {"agree": 2, "disagree": 1}, "mean_difference": 0.5, "mean_absolute_difference_as_percent_of_the_mean_size": 53.4, "mean_absolute_difference_in_changes_between_members_as_percent_of_their_mean_size": 122.5}, "ωB97M-V on a cluster against r²SCAN+rVV10": {"on_each_member's_sign": {"agree": 3, "disagree": 0}, "on_each_pair's_order": {"agree": 2, "disagree": 0, "too_close_to_tell": 1}, "mean_difference": 0.173, "mean_absolute_difference_as_percent_of_the_mean_size": 18.5, "mean_absolute_difference_in_changes_between_members_as_percent_of_their_mean_size": 42.5}}}, {"quantity": "the largest rise on the whole way from the reactants to the products, any desorption included, in eV", "methods_and_checks": ["Plane-wave PAW DFT on slabs in VASP 6.6.1, with no zero-point terms. A learned potential proposed the structures, r²SCAN+rVV10 converged them, and any other method is a single point on those. This sort of step hasn't been checked against measurements. Where 17 of our saddles' energies from the gas were set against experiments, mostly for small molecules on silicon and metals, r²SCAN+rVV10 was off by 0.38 eV on average (70% of their mean size), and too low in 16. On the same structures the error was 0.30 eV (55%) in rev-vdW-DF2, 0.28 eV (51%) in RPBE. These checks, and any counts of repeated searches, are from calculations in our DFT code, another code. On our DFT code's structures for 81 cases, VASP's barriers and energies differed from that code's by a mean 0.016 eV in r²SCAN+rVV10 (1.4% of their mean size), by 0.009 eV or less in HSE06-D3(BJ) and RPBE (under 1%), and by 0.031 eV in rev-vdW-DF2 (3%). In the 38 quickest of 64 cases that were repeated whole, r²SCAN+rVV10's values differed by a median 0.013 eV (1%). But three of those searches ended with another path or site, and had values up to fourfold, or 1.5 eV, apart. RPBE has no dispersion term, so can put a state that dispersion binds, as it does a large adsorbed molecule, far too high. The methods' agreement is therefore also counted without it. A value “on a cluster” is a hybrid's on the slab, corrected to the named method on a cluster that is cut from it, and so isn't independent of that hybrid's."], "members": [{"member": "Cl", "r²SCAN+rVV10": 0.87, "HSE06-D3(BJ)": 0.92, "rev-vdW-DF2": 0.75, "RPBE": 1.61, "ωB97M-V on a cluster": 0.96}, {"member": "OEt", "r²SCAN+rVV10": 1.17, "HSE06-D3(BJ)": 1.49, "rev-vdW-DF2": 1.12, "RPBE": 2.14, "ωB97M-V on a cluster": 1.43}, {"member": "OMe", "r²SCAN+rVV10": 0.77, "HSE06-D3(BJ)": 0.95, "rev-vdW-DF2": 0.72, "RPBE": 1.86, "ωB97M-V on a cluster": 0.94}], "agreement": {"margin": 0.03, "all methods but RPBE and ωB97M-V on a cluster": {"on_each_member's_sign": {"agree": 3, "disagree": 0}, "on_each_pair's_order": {"agree": 2, "disagree": 0, "too_close_to_tell": 1}}, "all methods": {"on_each_member's_sign": {"agree": 3, "disagree": 0}, "on_each_pair's_order": {"agree": 2, "disagree": 1}}, "HSE06-D3(BJ) against r²SCAN+rVV10": {"on_each_member's_sign": {"agree": 3, "disagree": 0}, "on_each_pair's_order": {"agree": 2, "disagree": 0, "too_close_to_tell": 1}, "mean_difference": 0.183, "mean_absolute_difference_as_percent_of_the_mean_size": 19.6, "mean_absolute_difference_in_changes_between_members_as_percent_of_their_mean_size": 67.5}, "rev-vdW-DF2 against r²SCAN+rVV10": {"on_each_member's_sign": {"agree": 3, "disagree": 0}, "on_each_pair's_order": {"agree": 2, "disagree": 0, "too_close_to_tell": 1}, "mean_difference": -0.0733, "mean_absolute_difference_as_percent_of_the_mean_size": 7.8, "mean_absolute_difference_in_changes_between_members_as_percent_of_their_mean_size": 17.5}, "RPBE against r²SCAN+rVV10": {"on_each_member's_sign": {"agree": 3, "disagree": 0}, "on_each_pair's_order": {"agree": 2, "disagree": 1}, "mean_difference": 0.933, "mean_absolute_difference_as_percent_of_the_mean_size": 99.6, "mean_absolute_difference_in_changes_between_members_as_percent_of_their_mean_size": 87.5}, "ωB97M-V on a cluster against r²SCAN+rVV10": {"on_each_member's_sign": {"agree": 3, "disagree": 0}, "on_each_pair's_order": {"agree": 2, "disagree": 0, "too_close_to_tell": 1}, "mean_difference": 0.173, "mean_absolute_difference_as_percent_of_the_mean_size": 18.5, "mean_absolute_difference_in_changes_between_members_as_percent_of_their_mean_size": 42.5}}}, {"quantity": "the saddle's energy from the gas, in eV", "methods_and_checks": ["Plane-wave PAW DFT on slabs in VASP 6.6.1, with no zero-point terms. A learned potential proposed the structures, r²SCAN+rVV10 converged them, and any other method is a single point on those. This sort of step hasn't been checked against measurements. Where 17 of our saddles' energies from the gas were set against experiments, mostly for small molecules on silicon and metals, r²SCAN+rVV10 was off by 0.38 eV on average (70% of their mean size), and too low in 16. On the same structures the error was 0.30 eV (55%) in rev-vdW-DF2, 0.28 eV (51%) in RPBE. These checks, and any counts of repeated searches, are from calculations in our DFT code, another code. On our DFT code's structures for 81 cases, VASP's barriers and energies differed from that code's by a mean 0.016 eV in r²SCAN+rVV10 (1.4% of their mean size), by 0.009 eV or less in HSE06-D3(BJ) and RPBE (under 1%), and by 0.031 eV in rev-vdW-DF2 (3%). In the 38 quickest of 64 cases that were repeated whole, r²SCAN+rVV10's values differed by a median 0.013 eV (1%). But three of those searches ended with another path or site, and had values up to fourfold, or 1.5 eV, apart. RPBE has no dispersion term, so can put a state that dispersion binds, as it does a large adsorbed molecule, far too high. The methods' agreement is therefore also counted without it. A value “on a cluster” is a hybrid's on the slab, corrected to the named method on a cluster that is cut from it, and so isn't independent of that hybrid's."], "members": [{"member": "Cl", "r²SCAN+rVV10": 0.24, "HSE06-D3(BJ)": 0.21, "rev-vdW-DF2": 0.17, "RPBE": 1.61, "ωB97M-V on a cluster": 0.27}, {"member": "OEt", "r²SCAN+rVV10": 0.48, "HSE06-D3(BJ)": 0.63, "rev-vdW-DF2": 0.44, "RPBE": 2.14, "ωB97M-V on a cluster": 0.6}, {"member": "OMe", "r²SCAN+rVV10": 0.11, "HSE06-D3(BJ)": 0.18, "rev-vdW-DF2": 0.09, "RPBE": 1.86, "ωB97M-V on a cluster": 0.2}], "agreement": {"margin": 0.03, "all methods but RPBE and ωB97M-V on a cluster": {"on_each_member's_sign": {"agree": 3, "disagree": 0}, "on_each_pair's_order": {"agree": 2, "disagree": 0, "too_close_to_tell": 1}}, "all methods": {"on_each_member's_sign": {"agree": 3, "disagree": 0}, "on_each_pair's_order": {"agree": 2, "disagree": 1}}, "HSE06-D3(BJ) against r²SCAN+rVV10": {"on_each_member's_sign": {"agree": 3, "disagree": 0}, "on_each_pair's_order": {"agree": 2, "disagree": 0, "too_close_to_tell": 1}, "mean_difference": 0.0633, "mean_absolute_difference_as_percent_of_the_mean_size": 30.1, "mean_absolute_difference_in_changes_between_members_as_percent_of_their_mean_size": 48.6}, "rev-vdW-DF2 against r²SCAN+rVV10": {"on_each_member's_sign": {"agree": 3, "disagree": 0}, "on_each_pair's_order": {"agree": 3, "disagree": 0}, "mean_difference": -0.0433, "mean_absolute_difference_as_percent_of_the_mean_size": 15.7, "mean_absolute_difference_in_changes_between_members_as_percent_of_their_mean_size": 13.5}, "RPBE against r²SCAN+rVV10": {"on_each_member's_sign": {"agree": 3, "disagree": 0}, "on_each_pair's_order": {"agree": 2, "disagree": 1}, "mean_difference": 1.59, "mean_absolute_difference_as_percent_of_the_mean_size": 575.9, "mean_absolute_difference_in_changes_between_members_as_percent_of_their_mean_size": 102.7}, "ωB97M-V on a cluster against r²SCAN+rVV10": {"on_each_member's_sign": {"agree": 3, "disagree": 0}, "on_each_pair's_order": {"agree": 3, "disagree": 0}, "mean_difference": 0.08, "mean_absolute_difference_as_percent_of_the_mean_size": 28.9, "mean_absolute_difference_in_changes_between_members_as_percent_of_their_mean_size": 24.3}}}, {"quantity": "the adsorption energy, in eV", "methods_and_checks": ["Plane-wave PAW DFT on slabs in VASP 6.6.1, with no zero-point terms. A learned potential proposed the structures, r²SCAN+rVV10 converged them, and any other method is a single point on those. This sort of step hasn't been checked against measurements. Where 17 of our saddles' energies from the gas were set against experiments, mostly for small molecules on silicon and metals, r²SCAN+rVV10 was off by 0.38 eV on average (70% of their mean size), and too low in 16. On the same structures the error was 0.30 eV (55%) in rev-vdW-DF2, 0.28 eV (51%) in RPBE. These checks, and any counts of repeated searches, are from calculations in our DFT code, another code. On our DFT code's structures for 81 cases, VASP's barriers and energies differed from that code's by a mean 0.016 eV in r²SCAN+rVV10 (1.4% of their mean size), by 0.009 eV or less in HSE06-D3(BJ) and RPBE (under 1%), and by 0.031 eV in rev-vdW-DF2 (3%). In the 38 quickest of 64 cases that were repeated whole, r²SCAN+rVV10's values differed by a median 0.013 eV (1%). But three of those searches ended with another path or site, and had values up to fourfold, or 1.5 eV, apart. RPBE has no dispersion term, so can put a state that dispersion binds, as it does a large adsorbed molecule, far too high. The methods' agreement is therefore also counted without it. A value “on a cluster” is a hybrid's on the slab, corrected to the named method on a cluster that is cut from it, and so isn't independent of that hybrid's."], "members": [{"member": "Cl", "r²SCAN+rVV10": -0.63, "HSE06-D3(BJ)": -0.71, "rev-vdW-DF2": -0.57, "RPBE": 0.52, "ωB97M-V on a cluster": -0.69}, {"member": "OEt", "r²SCAN+rVV10": -0.69, "HSE06-D3(BJ)": -0.86, "rev-vdW-DF2": -0.68, "RPBE": 0.39, "ωB97M-V on a cluster": -0.83}, {"member": "OMe", "r²SCAN+rVV10": -0.66, "HSE06-D3(BJ)": -0.76, "rev-vdW-DF2": -0.63, "RPBE": 0.38, "ωB97M-V on a cluster": -0.74}], "agreement": {"margin": 0.03, "all methods but RPBE and ωB97M-V on a cluster": {"on_each_member's_sign": {"agree": 3, "disagree": 0}, "on_each_pair's_order": {"agree": 1, "disagree": 0, "too_close_to_tell": 2}}, "all methods": {"on_each_member's_sign": {"agree": 0, "disagree": 3}, "on_each_pair's_order": {"agree": 1, "disagree": 0, "too_close_to_tell": 2}}, "HSE06-D3(BJ) against r²SCAN+rVV10": {"on_each_member's_sign": {"agree": 3, "disagree": 0}, "on_each_pair's_order": {"agree": 1, "disagree": 0, "too_close_to_tell": 2}, "mean_difference": -0.117, "mean_absolute_difference_as_percent_of_the_mean_size": 17.7, "mean_absolute_difference_in_changes_between_members_as_percent_of_their_mean_size": 150.0}, "rev-vdW-DF2 against r²SCAN+rVV10": {"on_each_member's_sign": {"agree": 3, "disagree": 0}, "on_each_pair's_order": {"agree": 1, "disagree": 0, "too_close_to_tell": 2}, "mean_difference": 0.0333, "mean_absolute_difference_as_percent_of_the_mean_size": 5.1, "mean_absolute_difference_in_changes_between_members_as_percent_of_their_mean_size": 83.3}, "RPBE against r²SCAN+rVV10": {"on_each_member's_sign": {"agree": 0, "disagree": 3}, "on_each_pair's_order": {"agree": 1, "disagree": 0, "too_close_to_tell": 2}, "mean_difference": 1.09, "mean_absolute_difference_as_percent_of_the_mean_size": 165.2, "mean_absolute_difference_in_changes_between_members_as_percent_of_their_mean_size": 183.3}, "ωB97M-V on a cluster against r²SCAN+rVV10": {"on_each_member's_sign": {"agree": 3, "disagree": 0}, "on_each_pair's_order": {"agree": 1, "disagree": 0, "too_close_to_tell": 2}, "mean_difference": -0.0933, "mean_absolute_difference_as_percent_of_the_mean_size": 14.1, "mean_absolute_difference_in_changes_between_members_as_percent_of_their_mean_size": 133.3}}}, {"quantity": "the reaction energy, in eV", "methods_and_checks": ["Plane-wave PAW DFT on slabs in VASP 6.6.1, with no zero-point terms. A learned potential proposed the structures, r²SCAN+rVV10 converged them, and any other method is a single point on those. This sort of step hasn't been checked against measurements. Where 17 of our saddles' energies from the gas were set against experiments, mostly for small molecules on silicon and metals, r²SCAN+rVV10 was off by 0.38 eV on average (70% of their mean size), and too low in 16. On the same structures the error was 0.30 eV (55%) in rev-vdW-DF2, 0.28 eV (51%) in RPBE. These checks, and any counts of repeated searches, are from calculations in our DFT code, another code. On our DFT code's structures for 81 cases, VASP's barriers and energies differed from that code's by a mean 0.016 eV in r²SCAN+rVV10 (1.4% of their mean size), by 0.009 eV or less in HSE06-D3(BJ) and RPBE (under 1%), and by 0.031 eV in rev-vdW-DF2 (3%). In the 38 quickest of 64 cases that were repeated whole, r²SCAN+rVV10's values differed by a median 0.013 eV (1%). But three of those searches ended with another path or site, and had values up to fourfold, or 1.5 eV, apart. RPBE has no dispersion term, so can put a state that dispersion binds, as it does a large adsorbed molecule, far too high. The methods' agreement is therefore also counted without it. A value “on a cluster” is a hybrid's on the slab, corrected to the named method on a cluster that is cut from it, and so isn't independent of that hybrid's."], "members": [{"member": "Cl", "note": "In RPBE another of its products lies lower.", "r²SCAN+rVV10": -0.92, "HSE06-D3(BJ)": -0.96, "rev-vdW-DF2": -0.9, "RPBE": -0.39}, {"member": "OEt", "r²SCAN+rVV10": -0.85, "HSE06-D3(BJ)": -0.88, "rev-vdW-DF2": -0.84, "RPBE": -0.55}, {"member": "OMe", "r²SCAN+rVV10": -1.05, "HSE06-D3(BJ)": -1.06, "rev-vdW-DF2": -1.03, "RPBE": -0.5}], "agreement": {"margin": 0.03, "all methods but RPBE": {"on_each_member's_sign": {"agree": 3, "disagree": 0}, "on_each_pair's_order": {"agree": 3, "disagree": 0}}, "all methods": {"on_each_member's_sign": {"agree": 3, "disagree": 0}, "on_each_pair's_order": {"agree": 1, "disagree": 2}}, "HSE06-D3(BJ) against r²SCAN+rVV10": {"on_each_member's_sign": {"agree": 3, "disagree": 0}, "on_each_pair's_order": {"agree": 3, "disagree": 0}, "mean_difference": -0.0267, "mean_absolute_difference_as_percent_of_the_mean_size": 2.8, "mean_absolute_difference_in_changes_between_members_as_percent_of_their_mean_size": 15.0}, "rev-vdW-DF2 against r²SCAN+rVV10": {"on_each_member's_sign": {"agree": 3, "disagree": 0}, "on_each_pair's_order": {"agree": 3, "disagree": 0}, "mean_difference": 0.0167, "mean_absolute_difference_as_percent_of_the_mean_size": 1.8, "mean_absolute_difference_in_changes_between_members_as_percent_of_their_mean_size": 5.0}, "RPBE against r²SCAN+rVV10": {"on_each_member's_sign": {"agree": 3, "disagree": 0}, "on_each_pair's_order": {"agree": 1, "disagree": 2}, "mean_difference": 0.46, "mean_absolute_difference_as_percent_of_the_mean_size": 48.9, "mean_absolute_difference_in_changes_between_members_as_percent_of_their_mean_size": 125.0}}}]}